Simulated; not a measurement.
{"formula": "BaLaPt2", "space_group": "P4/mmm", "property": "optical response and colour of a metal", "method": {"name": "r²SCAN", "program": "dft", "known_error": "In our tests on 21 metals, its reflectance near 633 nm missed the measured one by 4 percentage points in the median, but by 19 to 28 in copper, TiN and AuAl₂, and in an earlier test by 38 in VN."}, "notes": ["The spectrum is that of independent particles, without local fields or spin–orbit coupling. The free electrons' damping isn't calculated, but taken as 0.1 eV. The transitions between bands are smeared by 0.1 eV, and their lifetimes, which would smooth peaks and dips, are left out.", "A reflectance is a flat surface's at normal incidence, and the colour is that of its mirror reflection in daylight. They and ε are means over polarisations. The film is free-standing and has that mean ε, and the sunlight is AM1.5G. The sphere is far smaller than the wavelength, and a value for a range is a mean over photon energy.", "r²SCAN misplaces the f levels of La, so the transitions from or to them are unreliable.", "The lowest plasmon is taken as the first energy at which ε₁ rises through zero with an ε₂ under 2, or under 5 if that zero is sharp. The strongest peak of energy loss can lie far higher. Over 8 eV ε₁ often grazes zero, so the plasmon can be many eV wide, and another zero could have counted. Its energy hasn't been tested against measurement."], "structure": {"cell": {"a": 3.728, "c": 7.573}, "sites": [["Ba", "1a", 0, 0, 0], ["La", "1b", 0, 0, 0.5], ["Pt", "2h", 0.5, 0.5, 0.292]], "relaxed_in": "r²SCAN", "starting_structure": "a calculated one from the Alexandria database"}, "values": {"unscreened_plasma_energy_of_free_electrons_eV": 4.5, "least_unscreened_plasma_energy_over_polarisations_eV": 3.78, "polarisation_of_plasmon_and_onset": "across c", "lowest_plasmon_eV": 11.24, "interband_onset_eV": null, "reflectance_percent": {"450 nm": 49, "550 nm": 48, "633 nm": 50, "650 nm": 49}, "permittivity_at_633_nm": {"ε1": 8.2, "ε2": 21}, "interband_ε2": {"0.5 eV": 11, "0.75 eV": 13, "1 eV": 8.7, "1.25 eV": 5.9, "1.5 eV": 9.8, "2 eV": 20, "3 eV": 14, "5 eV": 9.5}, "colour_CIELAB": {"L*": 75, "a*": 2, "b*": -1, "C*": 3}, "sunlight_absorbed_by_an_opaque_piece_percent": 51, "daylight_through_a_10_nm_film_percent": 25, "width_of_hyperbolic_range_eV": 0.0, "absorption_of_a_small_sphere_in_water_um2_per_um3": {"400 to 700 nm": 14, "700 to 1350 nm": 8.1}, "mean_interband_ε2_from_800_to_2500_nm": 9.3}, "ground_state": {"method": "r²SCAN", "program": "dft", "energy_above_hull_meV_per_atom": 49, "magnetic_order": "none"}, "notes_on_the_results": {"notes": ["The free electrons' plasma energy is 4.50 eV (4.8 across c and 3.8 along c). The plasmon is given for light polarised across c, where the crystal conducts best. That polarisation's ε₁ first rises through zero at 1.20 eV, but with an ε₂ of 6.5 that is too damped to count as a plasmon. The lowest zero that is sharp, or has little loss, is the plasmon at 11.24 eV.", "Up to 8 eV, the mean ε₂ of the transitions between bands has local peaks of 20 at 2.0 eV and 9.5 at 5.0 eV. For light polarised across c, the ε₂ of the transitions between bands is already over 1 at 0.3 eV, the lowest energy that is looked at, so no onset is given. A clear window, in which it stays under 1 just above the plasmon, is looked for only where the plasmon lies under 5 eV.", "Between 0.5 and 5 eV, a small sphere of it in water absorbs with its most prominent peak at 4.16 eV, where its cross-section for each volume is 53 μm² per μm³ and ε is 0.29 + 5.6i for the polarisation that absorbs most. The sphere's plasmon needs ε₁ near −3.5 and a small ε₂.", "From 2.76 eV to 3.10 eV, ε₁ is negative for one polarisation and positive for another, and that is the widest of several such stretches. But to count as hyperbolic it has to be larger in size than ε₂ in both, and no such range is 0.05 eV wide. Within that stretch it comes nearest at 2.80 eV, where ε is 1.0 + 15i across c and −1.2 + 19i along c."]}, "run_times": {"this_property": ["r²SCAN single point with independent-particle optics (4 atoms, 512 k-points, 88 bands, k·p interpolation between the k-points): 48 s on 4 vCPUs (AMD EPYC)."]}}